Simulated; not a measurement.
{"formula": "Mn6Si2B", "space_group": "P-62m", "property": "Bader charges", "method": {"name": "r²SCAN, with Bader's analysis of the density", "program": "our DFT code", "known_error": "In our tests on over 100 crystals, our DFT code's and VASP's mean charges of an element differed by 0.01 e in the median, and by about 0.3 e at most, in perchlorates, where our DFT code's match a calculation with all the electrons."}, "notes": ["A Bader charge is not an oxidation state: in a salt it's usually smaller, and in an alloy it also counts how the atoms share the space.", "Our own script averages the atoms' charges, and gives any maximum of the density on a bond between two like atoms of a non-metal or metalloid to those atoms.", "Electrons between the atoms, as in an electride, count as an atom's unless the density has a maximum there.", "The remaining notes are on the crystal's structure and ground state.", "r²SCAN can give a metal moments that are too large, or that the real one lacks, and can choose the wrong order.", "r²SCAN's large moments on Mn made several metals' volumes over 5% too large in our tests."], "structure": {"cell": {"a": 6.371, "c": 3.061}, "sites": [["Mn", "3f", 0.2411, 0, 0], ["Mn", "3g", 0.6031, 0, 0.5], ["Si", "2c", "1/3", "2/3", 0], ["B", "1b", 0, 0, 0.5]], "relaxed_in": "r²SCAN", "starting_structure": "a calculated one from the Alexandria database"}, "values": {"mean_charges_e": {"Mn": 0.42, "Si": -0.71, "B": -1.11}, "mean_basin_volumes_Å3": {"Mn": 11.1, "Si": 15.2, "B": 10.4}}, "ground_state": {"method": "r²SCAN", "program": "our DFT code", "energy_above_hull_meV_per_atom": 38, "magnetic_order": "ferromagnetic"}, "run_times": {"this_property": ["Our DFT code, r²SCAN single point with Bader charges (9 atoms, 1,024 k-points, spin-polarised): 1.9 min on 4 vCPUs (AMD EPYC)."]}}